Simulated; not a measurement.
{"material": "amorphous SiO₂/largely crystalline HfO₂ with an oxide layer of 50% Ag and 50% Sn", "family": "dipole layers between amorphous silica and largely crystalline hafnia", "design": {"dopant": "Ag", "codopant": "Sn", "share": 50}, "added_cations_1e14_per_cm2": {"Ag": 3.63, "Sn": 3.63}, "method": "Learned potentials made this structure. NEP89 quenched the two films, and PET-MAD relaxed them, and then, with every mass set to 25 u, melted the middle of the stack at 5000 K, held it at 3200 K for 4.5 ps, cooled it to 1400 K in 9 ps and then to 100 K, and relaxed it. r²SCAN at 500 eV (PAW, Γ point, dipole correction) then relaxed it for up to 12 steps, towards 0.12 eV/Å. Atoms tagged 0 stayed where the potentials put them, and those tagged 2 moved as one body. The undoped stacks' and crystalline oxides' values were calculated beforehand in the DFT code, with the same PAW files. A threshold shift is the vacuum step of a blank, which is the same stack with a layer of HfO₂, less this stack's.", "check_against_measurements": "This method missed its check: for six elements, differences between mean shifts were 0.32 V off, where 0.25 was allowed and predicting no change gives 0.44. That supports a large change's direction, and not its size. The other quantities are unchecked. No measured shift was compared for Ag. No measured shift was compared for Sn.", "limits": "There is no silicon channel, gate metal or fixed charge, and the layer was put at the interface by hand. The potentials have no explicit long-range electrostatics. PET-MAD's energies favour large dipoles more than r²SCAN's do, so it probably exaggerates differences between layers. The slab's free faces can set its gap. The melt's height is fixed by an assumed volume for each oxide, which the added thickness mostly repeats.", "note": "This is one small glass. Its step scatters from glass to glass by 0.6 to 1.2 V, depending on the layer, so only the mean of many is a prediction. A state's shares are as the DFT code divides it among the atoms, and another division would give other shares.", "zero_of_the_shifts": "The blank only adds HfO₂ to HfO₂, which should shift nothing, yet its vacuum step lies 0.26 ± 0.05 V from that of the stack with no layer, for an unknown cause. So the zero of these shifts is unsure by about that much, and those from the blank were mostly more negative than the measured ones.", "threshold_shift_of_all_cells_V": {"mean": -0.548, "standard_error": 0.089, "cells": 108, "mean_from_the_stack_with_no_layer": -0.274}, "r2SCAN": {"vacuum_step_hafnia_less_silica_eV": -0.459, "slab_gap_eV": 1.725, "highest_filled_state_shares": {"O": 0.45, "Si": 0.0, "Hf": 0.02, "Sn": 0.0, "Ag": 0.52}, "lowest_empty_state_shares": {"O": 0.49, "Si": 0.03, "Hf": 0.03, "Sn": 0.15, "Ag": 0.3}, "threshold_shift_V": -0.818, "largest_force_left_eV_per_angstrom": 0.081, "dopants": {"Ag": {"effective_coordination_number": 4.2, "oxygen_bond_angstrom": 2.41, "share_of_its_oxygens_on_Si": 0.29, "share_of_its_oxygens_on_Hf": 0.76}, "Sn": {"effective_coordination_number": 4.63, "oxygen_bond_angstrom": 2.015, "share_of_its_oxygens_on_Si": 0.56, "share_of_its_oxygens_on_Hf": 0.44}}, "Si_O_Si_bridges": 43, "oxygens_on_one_Si": 10, "O_O_bonds": 0}, "structure_from_the_learned_potentials": {"cell_angstrom": [10.5, 10.5, 29.0], "elements": "O O O O O O Si O Si Si Si O O O O O Si Si Si O O O O O O Si Si Si O O O Si O O O O Si O O O O Si O O O O Si Si O O Si Si O O Si O O O O O Si Si Si Si O O O Si O O O Si O O Hf O O Hf Hf Hf O O O Hf O O O O Hf O O O Hf O O Hf O O O O Hf O Hf O O Hf O O O O O O Hf Hf Hf O Hf Hf O O O Hf Hf O Hf O O O Hf O Hf O O O O O O O O Hf Hf O O Hf Sn O Ag O Sn Sn O O Ag O Ag O Sn Ag O O O O", "tags": "010001100100101110101101100111011110100001101111011100001100000110101010222211121121122122122121222111221222211122111111122211121211212121222211111111111111111111", "positions_angstrom": [[2.609, 7.785, 8.378], [7.241, 6.488, 12.702], [5.663, 5.964, 8.595], [4.306, 8.141, 6.43], [8.296, 1.01, 6.266], [7.728, 0.001, 12.741], [1.025, 8.122, 14.774], [8.242, 5.737, 7.59], [5.286, 4.387, 8.529], [0.194, 5.915, 13.097], [10.488, 8.053, 6.544], [6.395, 3.799, 7.52], [1.156, 1.692, 9.725], [2.153, 3.563, 5.81], [5.028, 3.784, 9.994], [1.114, 9.605, 9.75], [2.573, 6.72, 11.484], [8.825, 5.439, 6.104], [1.274, 8.092, 9.207], [3.838, 4.085, 7.867], [4.965, 0.958, 10.525], [3.299, 8.112, 11.869], [0.274, 1.742, 6.1], [7.439, 3.124, 12.086], [5.27, 1.488, 13.244], [6.728, 1.001, 6.597], [0.624, 3.317, 6.344], [4.313, 1.396, 11.961], [7.719, 6.689, 9.965], [9.554, 0.355, 10.858], [6.477, 1.127, 8.225], [5.83, 0.187, 9.391], [1.74, 6.121, 12.724], [7.078, 9.975, 10.173], [4.945, 4.826, 17.91], [6.797, 8.0, 7.614], [0.864, 3.282, 9.471], [1.538, 8.068, 6.026], [9.853, 0.628, 8.294], [2.889, 5.972, 6.355], [6.051, 10.086, 6.173], [3.132, 9.29, 12.975], [10.094, 3.618, 10.432], [4.785, 4.361, 5.45], [3.557, 2.842, 11.849], [2.197, 4.03, 9.978], [3.61, 4.039, 10.762], [0.167, 0.417, 9.664], [9.567, 6.902, 5.806], [9.187, 2.212, 13.868], [8.237, 9.975, 11.324], [8.243, 6.908, 11.489], [9.976, 4.324, 5.774], [4.895, 9.647, 8.494], [7.15, 6.618, 8.407], [6.222, 2.207, 5.613], [1.62, 9.181, 13.639], [1.394, 7.037, 10.417], [7.487, 4.775, 5.341], [0.604, 3.731, 7.898], [3.409, 4.463, 6.333], [5.507, 8.925, 7.176], [6.265, 3.812, 5.899], [7.113, 6.16, 14.333], [8.741, 8.443, 11.551], [0.049, 7.833, 8.196], [0.038, 9.074, 15.646], [2.859, 7.511, 6.794], [9.576, 5.968, 11.867], [9.984, 9.557, 6.195], [8.602, 2.007, 17.61], [9.77, 0.587, 6.687], [8.806, 3.697, 21.645], [1.813, 8.948, 21.652], [7.056, 10.362, 22.13], [3.556, 1.302, 23.659], [0.045, 4.857, 19.961], [3.429, 6.201, 18.348], [1.777, 3.488, 19.521], [5.308, 2.449, 23.233], [10.409, 7.05, 14.202], [7.961, 4.875, 14.838], [3.561, 8.994, 23.61], [0.057, 6.153, 18.384], [4.609, 7.423, 17.152], [1.809, 6.226, 21.842], [7.059, 6.553, 23.655], [0.128, 10.173, 19.96], [7.058, 5.112, 22.129], [1.808, 3.699, 21.648], [10.435, 7.592, 19.816], [5.311, 3.695, 21.646], [3.557, 10.361, 22.134], [3.706, 5.605, 11.215], [8.808, 8.946, 21.649], [8.946, 3.22, 15.935], [0.059, 6.553, 23.657], [5.306, 0.975, 21.845], [7.058, 1.304, 23.655], [9.079, 7.298, 17.565], [8.732, 8.757, 19.531], [1.695, 7.327, 18.068], [8.807, 2.45, 23.23], [3.559, 3.744, 23.604], [7.099, 2.328, 15.502], [1.81, 7.698, 23.235], [1.808, 0.976, 21.844], [0.057, 1.304, 23.657], [3.56, 6.551, 23.655], [7.11, 4.728, 19.992], [5.29, 10.229, 18.07], [3.49, 10.164, 20.004], [0.058, 10.363, 22.133], [3.558, 5.112, 22.129], [0.1, 0.949, 18.076], [7.322, 10.204, 15.999], [5.443, 8.872, 19.543], [1.751, 8.817, 19.519], [7.0, 7.71, 19.204], [1.784, 4.843, 17.949], [0.105, 2.078, 16.145], [5.309, 7.698, 23.23], [1.808, 2.449, 23.233], [0.057, 8.994, 23.608], [6.636, 1.112, 17.26], [3.445, 4.927, 20.015], [9.197, 4.49, 17.637], [8.808, 0.973, 21.842], [3.519, 0.896, 18.334], [5.306, 8.947, 21.646], [5.306, 3.702, 19.533], [7.124, 10.072, 20.069], [5.309, 6.224, 21.84], [1.885, 2.118, 18.009], [7.056, 8.995, 23.605], [0.048, 4.386, 13.592], [7.058, 3.746, 23.607], [9.16, 9.903, 17.9], [0.055, 3.746, 23.604], [0.058, 5.114, 22.13], [8.809, 7.698, 23.234], [8.809, 6.225, 21.843], [10.402, 2.358, 19.523], [8.611, 3.411, 19.337], [4.333, 7.492, 15.263], [2.31, 7.297, 15.319], [0.272, 0.628, 14.309], [7.436, 7.513, 15.165], [8.616, 8.748, 16.239], [9.338, 3.497, 12.247], [4.758, 1.909, 16.983], [3.692, 2.409, 19.669], [1.966, 3.421, 16.021], [3.697, 7.67, 19.663], [6.969, 6.019, 17.594], [5.446, 5.943, 14.601], [7.189, 1.723, 13.538], [5.018, 3.826, 15.77], [6.726, 2.367, 19.048], [3.196, 0.253, 12.317], [4.286, 9.058, 14.097], [1.838, 10.154, 17.955]]}, "structure_after_r2SCAN": {"cell_angstrom": [10.5, 10.5, 29.0], "elements": "O O O O O O Si O Si Si Si O O O O O Si Si Si O O O O O O Si Si Si O O O Si O O O O Si O O O O Si O O O O Si Si O O Si Si O O Si O O O O O Si Si Si Si O O O Si O O O Si O O Hf O O Hf Hf Hf O O O Hf O O O O Hf O O O Hf O O Hf O O O O Hf O Hf O O Hf O O O O O O Hf Hf Hf O Hf Hf O O O Hf Hf O Hf O O O Hf O Hf O O O O O O O O Hf Hf O O Hf Sn O Ag O Sn Sn O O Ag O Ag O Sn Ag O O O O", "tags": "010001100100101110101101100111011110100001101111011100001100000110101010222211121121122122122121222111221222211122111111122211121211212121222211111111111111111111", "positions_angstrom": [[2.609, 7.785, 8.378], [7.013, 6.92, 12.472], [5.663, 5.964, 8.595], [4.306, 8.141, 6.43], [8.296, 1.01, 6.266], [7.746, -0.015, 12.704], [0.849, 8.427, 14.599], [8.242, 5.737, 7.59], [5.286, 4.387, 8.529], [-0.015, 5.994, 13.123], [10.488, 8.053, 6.544], [6.395, 3.799, 7.52], [1.154, 1.751, 9.72], [2.153, 3.563, 5.81], [5.001, 3.862, 10.013], [1.115, 9.639, 9.726], [2.444, 6.717, 11.553], [8.825, 5.439, 6.104], [1.27, 8.114, 9.207], [3.838, 4.085, 7.867], [4.924, 1.048, 10.407], [3.15, 8.11, 11.968], [0.274, 1.742, 6.1], [7.222, 3.08, 11.989], [5.157, 1.408, 13.107], [6.728, 1.001, 6.597], [0.624, 3.317, 6.344], [4.223, 1.445, 11.825], [7.745, 6.749, 9.9], [9.553, 0.475, 10.831], [6.477, 1.127, 8.225], [5.819, 0.202, 9.378], [1.538, 6.017, 12.698], [7.065, 10.01, 10.165], [4.466, 5.497, 17.4], [6.797, 8.0, 7.614], [0.846, 3.336, 9.484], [1.538, 8.068, 6.026], [9.853, 0.628, 8.294], [2.889, 5.972, 6.355], [6.051, 10.086, 6.173], [2.918, 9.489, 12.796], [10.086, 3.693, 10.454], [4.785, 4.361, 5.45], [3.5, 2.91, 11.817], [2.173, 4.12, 9.947], [3.572, 4.12, 10.758], [0.182, 0.466, 9.661], [9.567, 6.902, 5.806], [8.981, 2.316, 13.744], [8.266, 10.052, 11.274], [8.2, 7.082, 11.396], [9.976, 4.324, 5.774], [4.895, 9.647, 8.494], [7.15, 6.618, 8.407], [6.222, 2.207, 5.613], [1.388, 9.425, 13.391], [1.331, 7.072, 10.429], [7.487, 4.775, 5.341], [0.604, 3.731, 7.898], [3.409, 4.463, 6.333], [5.507, 8.925, 7.176], [6.265, 3.812, 5.899], [6.799, 6.66, 14.081], [8.872, 8.542, 11.391], [0.049, 7.833, 8.196], [-0.238, 9.42, 15.3], [2.859, 7.511, 6.794], [9.388, 6.032, 11.88], [9.984, 9.557, 6.195], [8.289, 2.611, 17.31], [9.77, 0.587, 6.687], [8.377, 4.391, 21.159], [1.384, 9.642, 21.166], [6.628, 11.056, 21.644], [3.128, 1.996, 23.173], [-0.406, 5.536, 19.51], [2.961, 6.859, 17.903], [1.376, 4.149, 19.072], [4.879, 3.143, 22.747], [10.311, 7.226, 14.142], [7.728, 5.468, 14.596], [3.133, 9.687, 23.124], [-0.388, 6.803, 17.937], [4.374, 8.169, 17.002], [1.381, 6.92, 21.356], [6.63, 7.247, 23.169], [-0.31, 10.841, 19.48], [6.629, 5.806, 21.643], [1.38, 4.392, 21.162], [9.998, 8.266, 19.342], [4.883, 4.389, 21.16], [3.129, 11.055, 21.648], [3.63, 5.66, 11.281], [8.379, 9.64, 21.163], [8.664, 3.784, 15.572], [-0.369, 7.246, 23.171], [4.878, 1.669, 21.359], [6.63, 1.997, 23.169], [8.582, 7.916, 17.133], [8.272, 9.406, 19.077], [1.239, 7.988, 17.603], [8.379, 3.144, 22.744], [3.131, 4.438, 23.118], [6.798, 2.94, 15.224], [1.382, 8.391, 22.749], [1.38, 1.67, 21.358], [-0.371, 1.998, 23.171], [3.132, 7.245, 23.169], [6.695, 5.4, 19.509], [4.928, 10.84, 17.556], [3.108, 10.826, 19.514], [-0.37, 11.057, 21.647], [3.13, 5.806, 21.643], [-0.301, 1.603, 17.721], [7.086, 10.927, 15.36], [4.988, 9.466, 19.042], [1.323, 9.464, 19.047], [6.583, 8.316, 18.896], [1.331, 5.493, 17.504], [-0.183, 2.639, 15.854], [4.88, 8.392, 22.745], [1.38, 3.143, 22.747], [-0.371, 9.688, 23.122], [6.303, 1.762, 16.955], [3.028, 5.604, 19.531], [8.853, 5.101, 17.225], [8.38, 1.667, 21.356], [3.138, 1.543, 17.882], [4.878, 9.64, 21.16], [4.885, 4.387, 19.036], [6.692, 10.765, 19.531], [4.88, 6.918, 21.354], [1.498, 2.738, 17.638], [6.627, 9.689, 23.119], [-0.337, 4.518, 13.699], [6.63, 4.44, 23.121], [8.692, 10.528, 17.393], [-0.373, 4.439, 23.118], [-0.37, 5.807, 21.644], [8.38, 8.392, 22.748], [8.381, 6.919, 21.357], [10.045, 3.042, 19.156], [8.252, 4.081, 18.943], [4.282, 8.024, 15.096], [2.22, 7.71, 15.147], [0.374, 1.064, 14.314], [6.915, 8.112, 14.856], [8.286, 9.353, 15.76], [9.085, 3.548, 12.143], [4.447, 2.572, 16.606], [3.319, 3.078, 19.205], [1.717, 3.979, 15.587], [3.192, 8.319, 19.251], [6.594, 6.553, 17.283], [5.149, 6.392, 14.313], [7.042, 1.636, 13.578], [4.641, 4.32, 15.272], [6.324, 3.054, 18.6], [3.01, 0.356, 11.972], [4.064, 9.543, 13.938], [1.451, 10.786, 17.485]]}, "run_times": ["melt and quench of 2 cells with the learned potential PET-MAD, 64 runs (162 atoms): 2,588 to 4,811 s each on 4 vCPUs (AMD EPYC, Intel Xeon).", "r²SCAN relaxation, 127 runs (162 atoms): 123 to 1,212 s each on 16 vCPUs (AMD EPYC, Intel Xeon).", "HSE06 single point, 3 runs (162 atoms): 427 to 565 s each on 16 vCPUs (AMD EPYC)."]}